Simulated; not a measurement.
{"material": "Hf0.5Zr0.5O2 with Ge on 3.12% of the cation sites and uncompensated vacancies on 3.12% of the O sites, stress-free", "series": ["Hf0.5Zr0.5O2 with 1 Ge on cation sites and n uncompensated anion vacancies, in a cell of 32 formula units, stress-free: the number n changes", "Fluorite oxides with 1 Ge on cation sites and 2 uncompensated anion vacancies, in a cell of 32 formula units, stress-free: the host changes", "Hf0.5Zr0.5O2 with n Ge on cation sites and 2 uncompensated anion vacancies, in a cell of 32 formula units, stress-free: the number n changes"], "method": "Plane-wave PAW DFT in our DFT code, with static nuclei, in a neutral periodic cell of 32 formula units, Zr16Hf15GeO62. Structures were searched with the learned potential PET-MAD, which also proposed the steps, and relaxed on r²SCAN+rVV10's forces at the k-point (¼, ¼, ¼). Values in r²SCAN, PBEsol and LDA are each relaxed again in that functional, on its own lattice, and HSE06's are single points on the r²SCAN+rVV10 structures. Energies, gaps and charges are taken on four k-points that include Γ, after a search for lower electronic states, which also tries spin in the main method, and in the others if the gap is narrow. A gap is between the last filled and the first empty level there, a defect's included. The smooth cutoff is centred at 570 eV, or 510 eV in HSE06. The cell's edges are free and its angles held. The polar phase's long axis is a, its polar and spacer layers alternate along b, and its polar axis is c. Space groups are those of the pure oxides. The starting state was tested for a plateau by relaxing its atoms further, towards 0.001 eV/Å, and then its cell if they moved, and any fall of over 0.5 meV per formula unit was kept. The reversed states and any minimum on a route weren't tested so. The cations are in one fixed quasi-random arrangement. Coordinations are Hoppe's effective ones, with their weighted bond lengths. The dopants' and vacancies' sites aren't searched again in the reversed state, so it can differ in energy. Uniform reversal is a climbing elastic band on which the rows of anions along c are held in step, as is the ions' net shift along a and b. The atoms are otherwise free. A barrier is its top over the starting state. That top wasn't tested for a second unstable direction, so a lower way may lie beside it. The polarisation is half the charge that a reversal moves along c, by Berry phases. Those phases, and the images' and the reversed state's energies, are at (¼, ¼, ¼). The steepest slope is the field along c at which the band's own path would run downhill throughout. Nothing is relaxed in a field, so it only estimates the intrinsic coercive field. Real films switch by nuclei and moving walls, at lower fields.", "known_errors": ["The checks against measurements give mean differences, for r²SCAN+rVV10 unless another method is named. Our marks were set beforehand. A value's is in brackets, and changes between compositions or stresses have to be within 50% of their size, with 80% going the right way.", "The polarisation by the tetragonal route, against spontaneous ones inferred from Y-doped HfO2 films: 12% off on 3 values (mark 20%). This met our marks.", "That polarisation, against √3 times the remanent one of (111) HfO2 films with Ce, Y or Zr: 2.1 times as large on 5 values (mark 20%); the changes are 46% off; 2 of 2 go the right way. This missed our marks. A remanent value counts only the part of a film that is polar and switches.", "The steepest slope of a uniform reversal's energy against its polarisation, on the route where it's least, against the coercive fields along c of (111) HfO2 films with Ce, Y or Zr: 7.7 times as large on 5 values (mark 50%). This missed our marks. Films switch by nuclei and moving walls.", "Barriers have no measured values. Other dopants weren't checked, nor the effects of vacancies or strain.", "VASP's r²SCAN+rVV10 differs by 4% on 22 barriers (of 74 meV per formula unit on average).", "In undoped crystals, on 24 barriers (of 106 meV per formula unit on average), the differences from the RPA are 5% for r²SCAN+rVV10, 7% for r²SCAN, 5% for PBEsol, 9% for LDA and 12% for HSE06.", "The free path is searched twice, the second time harder, and the lower sound one is kept. ", "Our DFT code warns that the Berry phases' mesh is coarse, but 2×2×4 k-points changed 15 polarisations by 0.3% at most.", "Another quasi-random arrangement of the dopants changed 48 uniform barriers by 11% on average, and 37 meV per formula unit at most."], "starting_state": {"r²SCAN+rVV10": {"a_b_c_A": [5.259, 5.034, 5.074], "volume_per_cation_site_A3": 33.58, "by_element": {"Ge": {"coordination": 1.8, "bond_A": 2.028, "bader_charge_e": 0.36}, "Hf": {"coordination": 6.6, "bond_A": 2.126, "bader_charge_e": 2.72}, "Zr": {"coordination": 6.5, "bond_A": 2.138, "bader_charge_e": 2.67}, "O": {"coordination": 3.4, "bond_A": 2.13, "bader_charge_e": -1.35}}, "mean_anion_shifts_from_fluorite_A": {"tetragonal_along_a": 0.356, "polar_along_c": 0.262, "antipolar_along_c": 0.286}}, "gap_eV": {"r²SCAN+rVV10": 2.22, "HSE06": 2.76}}, "uniform_reversal": {"by the tetragonal structure": {"motion": "The threefold oxygens go back through their fluorite sites, and the same layers end polar.", "barrier_meV_per_formula_unit": {"r²SCAN+rVV10": 45.1, "r²SCAN": 48.1, "PBEsol": 43.2, "LDA": 41.0, "HSE06": 43.8}, "polarisation_uC_per_cm2": {"r²SCAN+rVV10": 47.9, "r²SCAN": 46.2, "PBEsol": 49.2, "LDA": 51.4}, "steepest_slope_as_a_field_there_and_back_MV_per_cm": {"r²SCAN+rVV10": [11.3, 6.4], "r²SCAN": [10.7, 8.2], "PBEsol": [12.5, 7.0], "LDA": [12.9, 7.1]}, "reversed_state's_energy_meV_per_formula_unit": {"r²SCAN+rVV10": 29.3, "r²SCAN": 27.7, "PBEsol": 25.4, "LDA": 25.7}, "r²SCAN+rVV10": {"tetragonal_minimum": "yes", "anions'_mean_travel_against_the_cations_A": 0.514, "effective_charge_of_an_anion_over_that_travel_e": -2.02, "images": {"charge_switched_uC_per_cm2": [0.0, 5.3, 11.1, 18.3, 27.9, 37.8, 51.1, 60.6, 69.1, 77.5, 82.9, 89.7, 95.9], "energy_meV_per_formula_unit": [0.0, 4.6, 16.9, 32.9, 42.2, 35.2, 25.2, 30.1, 40.0, 45.0, 43.1, 35.4, 29.3], "largest_force_left_eV_per_A": 0.07}}, "top": {"r²SCAN+rVV10": {"a_b_c_A": [5.232, 5.071, 5.073], "volume_per_cation_site_A3": 33.65, "by_element": {"Ge": {"coordination": 2.5, "bond_A": 2.1, "bader_charge_e": 0.41}, "Hf": {"coordination": 6.3, "bond_A": 2.116, "bader_charge_e": 2.72}, "Zr": {"coordination": 6.2, "bond_A": 2.132, "bader_charge_e": 2.68}, "O": {"coordination": 3.2, "bond_A": 2.125, "bader_charge_e": -1.36}}, "mean_anion_shifts_from_fluorite_A": {"tetragonal_along_a": 0.317, "polar_along_c": -0.142, "antipolar_along_c": -0.108}}, "gap_eV": {"r²SCAN+rVV10": 1.88, "HSE06": 2.38}}}, "with the layers changing roles": {"motion": "The spacer layers turn polar as the polar ones turn into spacers. Halfway is the Pbcn structure, or the tetragonal one where the antipolar shift vanishes.", "barrier_meV_per_formula_unit": {"r²SCAN+rVV10": 107.5, "r²SCAN": 70.7, "PBEsol": 104.3, "HSE06": 53.3}, "HSE06_along_the_band": {"about": "The r²SCAN+rVV10 top is image 8, where the start is 0. HSE06 was run on each inner image whose r²SCAN+rVV10 energy over the start is positive and exceeds 80% of HSE06's at that top, and its highest counts as its top. Its own path wasn't relaxed.", "energy_by_image_meV_per_formula_unit": {"3": 24.0, "4": 43.8, "5": 51.7, "6": 50.2, "7": 44.3, "8": 48.0, "9": 48.2, "10": 53.3, "11": 46.7, "12": 26.7}}, "another_way": "In r²SCAN+rVV10 this band keeps an antipolar shift halfway, as the Pbcn structure does. A second band to the same state, begun by the tetragonal structure, has a barrier of 48.3 meV per formula unit. So this route's other values aren't for the lowest way to that state.", "polarisation_uC_per_cm2": {"r²SCAN+rVV10": 49.8, "r²SCAN": 47.7, "PBEsol": 50.7, "LDA": 53.0}, "steepest_slope_as_a_field_there_and_back_MV_per_cm": {"r²SCAN+rVV10": [15.9, 15.9]}, "reversed_state's_energy_meV_per_formula_unit": {"r²SCAN+rVV10": -0.5, "r²SCAN": -0.6, "PBEsol": -0.4, "LDA": -0.5}, "no_field": "In r²SCAN, PBEsol and LDA the band takes another way, or is too irregular for one.", "antipolar_shift_near_halfway_A": {"r²SCAN+rVV10": 0.36, "r²SCAN": 0.38, "PBEsol": 0.37, "LDA": 0.01}, "r²SCAN+rVV10": {"anions'_mean_travel_against_the_cations_A": 0.524, "effective_charge_of_an_anion_over_that_travel_e": -2.06, "images": {"charge_switched_uC_per_cm2": [0.0, 3.4, 9.7, 17.6, 27.5, 36.2, 43.6, 50.1, 49.5, 52.0, 60.6, 70.0, 80.6, 90.4, 97.8, 99.6], "energy_meV_per_formula_unit": [0.0, 1.9, 13.8, 38.7, 69.5, 89.0, 98.1, 100.9, 106.9, 101.2, 93.6, 74.3, 42.0, 11.8, 0.0, -0.5], "largest_force_left_eV_per_A": 0.08}}, "top": {"r²SCAN+rVV10": {"a_b_c_A": [5.661, 4.963, 5.185], "volume_per_cation_site_A3": 36.42, "by_element": {"Ge": {"coordination": 4.1, "bond_A": 2.423, "bader_charge_e": 0.35}, "Hf": {"coordination": 5.7, "bond_A": 2.074, "bader_charge_e": 2.72}, "Zr": {"coordination": 5.6, "bond_A": 2.089, "bader_charge_e": 2.69}, "O": {"coordination": 2.9, "bond_A": 2.083, "bader_charge_e": -1.36}}, "mean_anion_shifts_from_fluorite_A": {"tetragonal_along_a": 0.561, "polar_along_c": 0.002, "antipolar_along_c": 0.363}}, "gap_eV": {"r²SCAN+rVV10": 1.83, "HSE06": 2.3}}}, "across the cation planes": {"motion": "The threefold oxygens go on through a plane of cations, by the Pbcm structure. That moves charge the opposite way to the other two routes.", "barrier_meV_per_formula_unit": {"r²SCAN+rVV10": 133.2, "r²SCAN": 147.7, "PBEsol": 135.9, "LDA": 128.7, "HSE06": 167.7}, "polarisation_uC_per_cm2": {"r²SCAN+rVV10": 66.7, "r²SCAN": 68.3, "PBEsol": 66.2, "LDA": 65.4}, "steepest_slope_as_a_field_there_and_back_MV_per_cm": {"r²SCAN+rVV10": [13.3, 13.5], "r²SCAN": [14.3, 14.5], "PBEsol": [14.2, 14.6], "LDA": [13.8, 14.2]}, "reversed_state's_energy_meV_per_formula_unit": {"r²SCAN+rVV10": 14.6, "r²SCAN": 15.9, "PBEsol": 15.0, "LDA": 14.3}, "r²SCAN+rVV10": {"anions'_mean_travel_against_the_cations_A": 0.692, "effective_charge_of_an_anion_over_that_travel_e": -2.08, "images": {"charge_switched_uC_per_cm2": [0.0, 7.2, 17.0, 30.6, 48.5, 70.0, 90.6, 108.8, 121.6, 127.9, 133.4], "energy_meV_per_formula_unit": [0.0, 7.6, 30.0, 65.2, 110.6, 133.2, 110.9, 63.5, 31.7, 20.7, 14.6], "largest_force_left_eV_per_A": 0.06}}, "top": {"r²SCAN+rVV10": {"a_b_c_A": [5.286, 4.98, 4.956], "volume_per_cation_site_A3": 32.62, "by_element": {"Ge": {"coordination": 1.4, "bond_A": 1.952, "bader_charge_e": 0.3}, "Hf": {"coordination": 6.1, "bond_A": 2.108, "bader_charge_e": 2.7}, "Zr": {"coordination": 6.1, "bond_A": 2.129, "bader_charge_e": 2.66}, "O": {"coordination": 3.1, "bond_A": 2.107, "bader_charge_e": -1.35}}, "mean_anion_shifts_from_fluorite_A": {"tetragonal_along_a": 0.375, "polar_along_c": 0.612, "antipolar_along_c": 0.624}}, "gap_eV": {"r²SCAN+rVV10": 2.54, "HSE06": 3.13}}}}, "easiest_uniform_route": {"r²SCAN+rVV10": "by the tetragonal structure", "PBEsol": "by the tetragonal structure", "HSE06": "by the tetragonal structure", "note": "r²SCAN+rVV10 counts the second band with the layers changing roles. The other methods have only the first bands."}, "lowest_free_path_found": {"no_result": "PET-MAD would relax an uncompensated vacancy as a charged one, so it searched for a free path with those filled. "}, "changes": {"from": "Hf0.5Zr0.5O2 with Ge on 3.12% of the cation sites, stress-free", "the barrier to uniform reversal by the tetragonal structure, in meV per formula unit": {"r²SCAN+rVV10": 7.6, "r²SCAN": 12.4, "PBEsol": 5.5, "LDA": 3.9, "HSE06": 10.3, "methods_agree_on_the_sign": "yes"}, "the barrier to uniform reversal with the layers changing roles, in meV per formula unit": {"r²SCAN+rVV10": 30.3, "r²SCAN": 19.2, "PBEsol": 26.4, "HSE06": 15.8, "methods_agree_on_the_sign": "yes among these, but there is no value in LDA", "note": "The other case's record lists a doubt on this."}, "the barrier to uniform reversal across the cation planes, in meV per formula unit": {"r²SCAN+rVV10": -17.0, "r²SCAN": -17.8, "PBEsol": -16.6, "LDA": -18.0, "HSE06": -18.0, "methods_agree_on_the_sign": "yes"}, "the polarisation that reverses by the tetragonal structure, in μC/cm²": {"r²SCAN+rVV10": -1.8, "r²SCAN": -1.3, "PBEsol": -1.3, "LDA": -1.7, "methods_agree_on_the_sign": "yes"}, "the polarisation that reverses across the cation planes, in μC/cm²": {"r²SCAN+rVV10": -4.8, "r²SCAN": -4.7, "PBEsol": -4.8, "LDA": -5.0, "methods_agree_on_the_sign": "yes"}}, "r²SCAN+rVV10_structure_at_the_top_by_the_tetragonal_structure": {"cell_A": [[10.464, 0.0, 0.0], [0.0, 10.141, 0.0], [0.0, 0.0, 10.147]], "fractional_positions": {"Ge": "0.9751 0.9893 0.0262", "Hf": "0.9939 0.0070 0.5277; 0.0128 0.2395 0.7829; 0.9931 0.5060 0.5267; 0.0053 0.7535 0.2682; 0.2373 0.2467 0.5299; 0.2383 0.7500 0.5258; 0.5112 0.2527 0.2802; 0.5052 0.2543 0.7727; 0.4926 0.5085 0.0291; 0.4892 0.5090 0.5280; 0.5116 0.7434 0.2833; 0.7515 0.0176 0.7715; 0.7375 0.2532 0.0140; 0.7452 0.2482 0.5206; 0.7396 0.7429 0.0304", "Zr": "0.0151 0.2492 0.2710; 0.9994 0.5011 0.0214; 0.0123 0.7507 0.7766; 0.2607 0.0070 0.2761; 0.2603 0.0088 0.7824; 0.2492 0.2491 0.0267; 0.2571 0.5084 0.2763; 0.2594 0.5091 0.7801; 0.2445 0.7552 0.0286; 0.5028 0.0052 0.0269; 0.4896 0.0077 0.5258; 0.5101 0.7501 0.7758; 0.7589 0.9944 0.2766; 0.7667 0.4994 0.2764; 0.7630 0.5123 0.7735; 0.7493 0.7497 0.5300", "O": "0.1629 0.1410 0.1663; 0.1050 0.1180 0.4060; 0.1413 0.1170 0.6554; 0.1096 0.1133 0.9077; 0.0968 0.3719 0.1276; 0.1687 0.3580 0.3739; 0.0787 0.3551 0.6223; 0.1617 0.3594 0.8736; 0.1465 0.6298 0.1529; 0.1033 0.6197 0.4003; 0.1433 0.6199 0.6517; 0.1086 0.6167 0.9001; 0.0888 0.8727 0.1236; 0.1639 0.8595 0.3717; 0.0855 0.8600 0.6211; 0.1705 0.8521 0.8651; 0.4119 0.1396 0.1479; 0.3563 0.1415 0.4001; 0.3913 0.1410 0.6490; 0.3603 0.1398 0.8987; 0.3408 0.4004 0.1252; 0.4194 0.3993 0.3737; 0.3308 0.3974 0.6242; 0.4135 0.3959 0.8770; 0.3980 0.6428 0.1495; 0.3558 0.6396 0.4002; 0.3939 0.6408 0.6498; 0.3587 0.6382 0.9012; 0.3381 0.9035 0.1204; 0.4166 0.8936 0.3743; 0.3342 0.8967 0.6235; 0.4209 0.8965 0.8757; 0.6700 0.1084 0.1348; 0.6060 0.1139 0.3922; 0.6431 0.1220 0.6424; 0.6033 0.1249 0.8910; 0.5884 0.3569 0.1222; 0.6694 0.3549 0.3703; 0.5812 0.3601 0.6191; 0.6603 0.3711 0.8725; 0.6455 0.6093 0.1494; 0.6076 0.6122 0.4007; 0.6441 0.6225 0.6494; 0.6078 0.6242 0.9011; 0.5885 0.8573 0.1320; 0.6627 0.8572 0.3828; 0.5913 0.8693 0.6324; 0.6774 0.8733 0.8875; 0.8568 0.1411 0.3790; 0.8923 0.1406 0.6380; 0.8486 0.1548 0.8793; 0.8505 0.3579 0.1345; 0.9224 0.3958 0.3742; 0.8261 0.4029 0.6138; 0.9147 0.4014 0.8683; 0.8978 0.6145 0.1491; 0.8547 0.6366 0.3981; 0.8976 0.6365 0.6488; 0.8596 0.6546 0.8948; 0.8399 0.8546 0.1552; 0.9121 0.8898 0.3893; 0.8447 0.8885 0.6489"}}, "notes_on_the_results": {"doubts": ["In LDA the band with the layers changing roles settled on another way than in r²SCAN+rVV10, so its top (42.7 meV per formula unit) isn't counted as this route's barrier."]}, "run_times": ["tighter r²SCAN+rVV10 relaxations of the phases in our DFT code, 4 runs (94 atoms): 260 to 963 s each on 8 vCPUs (Intel Xeon).", "one route's r²SCAN+rVV10 relaxations and elastic bands in our DFT code, with starts and steps from PET-MAD, 4 runs (94 atoms): 1,739 to 4,587 s each on 8 vCPUs (AMD EPYC).", "a search for paths with PET-MAD, and its r²SCAN+rVV10 saddles in our DFT code, 2 runs (94 atoms): 1,659 to 2,089 s each on 16 vCPUs (AMD EPYC, Intel Xeon).", "r²SCAN+rVV10 single points in our DFT code, with a search for lower electronic states and Bader charges (94 atoms): 1,115 s on 16 vCPUs (AMD EPYC).", "the phases, bands and saddle relaxed again in r²SCAN, in our DFT code, with steps from PET-MAD (94 atoms): 5,592 s on 8 vCPUs (Intel Xeon).", "tighter r²SCAN relaxations of the phases in our DFT code (94 atoms): 902 s on 8 vCPUs (Intel Xeon).", "r²SCAN single points in our DFT code, with a search for lower electronic states (94 atoms): 366 s on 16 vCPUs (AMD EPYC).", "the phases, bands and saddle relaxed again in PBEsol, in our DFT code, with steps from PET-MAD (94 atoms): 3,663 s on 8 vCPUs (Intel Xeon).", "tighter PBEsol relaxations of the phases in our DFT code (94 atoms): 841 s on 8 vCPUs (Intel Xeon).", "PBEsol single points in our DFT code, with a search for lower electronic states (94 atoms): 987 s on 16 vCPUs (Intel Xeon).", "the phases, bands and saddle relaxed again in LDA, in our DFT code, with steps from PET-MAD (94 atoms): 5,815 s on 8 vCPUs (Intel Xeon).", "tighter LDA relaxations of the phases in our DFT code (94 atoms): 666 s on 8 vCPUs (Intel Xeon).", "LDA single points in our DFT code, with a search for lower electronic states (94 atoms): 124 s on 16 vCPUs (Intel Xeon 6975P-C).", "HSE06 single points in our DFT code, with a search for lower electronic states (94 atoms): 105 s on one H200.", "r²SCAN+rVV10 single points in our DFT code, with a search for lower electronic states and Berry phases (94 atoms): 924 s on 16 vCPUs (AMD EPYC).", "r²SCAN single points in our DFT code, with a search for lower electronic states and Berry phases (94 atoms): 1,186 s on 16 vCPUs (AMD EPYC).", "PBEsol single points in our DFT code, with a search for lower electronic states and Berry phases (94 atoms): 2,880 s on 16 vCPUs (Intel Xeon).", "LDA single points in our DFT code, with a search for lower electronic states and Berry phases (94 atoms): 422 s on 16 vCPUs (Intel Xeon 6975P-C).", "r²SCAN+rVV10 single points in our DFT code, with a search for lower electronic states (94 atoms): 129 s on 16 vCPUs (Intel Xeon).", "HSE06 single points in our DFT code, with a search for lower electronic states (94 atoms): 83 s on one H100."]}